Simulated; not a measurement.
{"formula": "BeZnGe2As4", "space_group": "I-42m", "property": "point defect", "of": {"defect": "Al on Be's site"}, "method": {"name": "HSE06 supercell at one k-point, with the atoms held where r²SCAN left them after a search in PBEsol, and corrected for its size", "program": "VASP 6.6.1, with our DFT code for the band gap and the permittivities, and pydefect 0.10.1 for the correction", "known_error": "Twenty donors' levels were 0.13 eV from measured ones on average, but the eight deeper than 0.1 eV were 0.3 off and the worst 1.2; those tests had no host whose gap r²SCAN closes."}, "notes": ["A shallow level's depth isn't the hybrid's own, since the model takes its mass and permittivity from the study in r²SCAN."], "caution": "Some of these results are doubtful; see the notes after them.", "structure": {"cell": {"a": 5.536, "c": 10.987}, "sites": [["Be", "2a", 0, 0, 0], ["Zn", "2b", 0, 0, 0.5], ["Ge", "4d", 0, 0.5, 0.25], ["As", "8i", 0.2367, 0.2367, 0.1157]], "relaxed_in": "r²SCAN", "starting_structure": "a calculated one from the Alexandria database"}, "values": {"host_band_gap_eV": 0.46, "stable_charges": [1, 0], "transition_levels": [{"charges": "+1/0", "above_valence_band_eV": 0.45, "below_conduction_band_eV": 0.01, "kind": "shallow donor"}]}, "ground_state": {"method": "r²SCAN", "program": "our DFT code", "energy_above_hull_meV_per_atom": 15, "magnetic_order": "none"}, "notes_on_the_results": {"notes": ["Charges from +1 to −1 were calculated, in a supercell of 48 atoms whose images lie 10.3 Å apart. There, at one mean-value k-point, away from Γ, VASP relaxed ten defect structures with PBEsol, and then, with r²SCAN, the best at each charge that the defect held. A relaxation stops, often at its first step in the second functional, once it is predicted to gain under 4 meV more in the first or 8 meV in the second, and that gain is counted. One that runs out of steps may have up to 50 meV left. The size correction (after Kumagai and Oba) uses a static permittivity of 12.9 to 13.2 by axis, from our DFT code's perturbation theory with r²SCAN. That functional gives this crystal a direct gap of only 0.35 eV, so the permittivity is a rough one, from a coarse k-mesh that avoids the points of high symmetry.", "VASP then ran HSE06 on two of the defect's structures and on the perfect cell, with the atoms held. Those are the states that were stable in r²SCAN or might become so, and the hybrid hasn't tested any other charge. The valence-band top is the perfect cell's highest level, moved by r²SCAN's step from its k-point to the true top, and the gap of 0.5 eV is HSE06's by our DFT code.", "As the Fermi level rises through the gap, the defect's charge goes from +1 to 0. (+1/0) is shallow: no deeper state of its electron was found, and a hydrogen-like model with a calculated band mass of 0.14 free-electron masses binds it by roughly 0.011 eV. No negative state was found to be stable in the gap.", "Counting from the valence-band top, the study from r²SCAN's energies, in the same gap, has (+1/0) shallow, about 0.011 eV from the conduction-band bottom by a hydrogen-like model.", "At a charge of +1, it has 4 As at 2.41 Å, where Be had 4 As at 2.25 Å.", "At a charge of −1 the extra electrons spread widely from each of the search's usual starting structures that settled in PBEsol, whose conduction band lies too low. So four distorted starting structures were relaxed again at a k-point where that band lies 0.12 eV higher. None gave a settled structure with those electrons localised in the gap. A DX centre isn't ruled out.", "With so narrow a gap in r²SCAN the bands are far from parabolic, so the band mass is rough, and so is a shallow level's depth. Only the nearest neighbours are listed, so longer bonds may be left out.", "The remaining notes are on the crystal's structure and ground state.", "In r²SCAN, a gap as narrow as this crystal's is often half the real one, or less."]}, "run_times": {"this_property": ["Our DFT code, r²SCAN single point, 2 runs (8 atoms): 6 s (75 k-points) and 9 s (245 k-points) on 4 vCPUs (AMD EPYC).", "Our DFT code, r²SCAN single point with band energies, 4 runs (8 atoms, 147 k-points): from 8 s (bands at 7 k-points) to 17 s (bands at 90 k-points) on 4 vCPUs (AMD EPYC), summing to 41 s.", "Our DFT code, HSE06 single point with band energies, 2 runs (8 atoms, 5×5×5 k-mesh, bands at 3 k-points): 78 to 80 s each on 16 vCPUs (AMD EPYC).", "Our DFT code, r²SCAN DFPT permittivity and Born charges with their ground state (8 atoms, 75 k-points): 11 min on 4 vCPUs (AMD EPYC).", "Our DFT code, r²SCAN DFPT Γ-point phonons with their ground state (8 atoms, 75 k-points): 7.8 min on 16 vCPUs (AMD EPYC).", "pydefect, finite-size charge corrections, 10 runs: 2 to 4 s each on 4 vCPUs (AMD EPYC), summing to 33 s.", "Its runs, timed or not, include those on the perfect crystal, and the semilocal search for the defect's structures."]}}